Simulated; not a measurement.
{"fragment": "CH2C(O)CHC(CH2)O", "formula": "C5H5O2", "face": "Co(0001)", "about": "Part of a network of reactions for the thermal atomic layer deposition of Co on itself. The slab was cut from the crystal at rev-vdW-DF2's lattice (a = 2.478, c = 4.003 Å), and is 6.0 Å thick, with its lowest 50% of atoms held. It's a magnet in rev-vdW-DF2, with up to 1.7 μB on an atom, and the learned potentials that proposed its structures take no spin. In rev-vdW-DF2's tests of this slab with Cl, CO and an adatom, a finer k-mesh than the energies' moved an energy of adsorption by up to 0.02 eV (1.2%), a wider cell (where the site was the same) by 0.01 eV (0.7%), and more held layers by 0.02 eV (0.9%), where the percentages are of those energies' mean size. r²SCAN+rVV10 makes the clean slab a stronger magnet than rev-vdW-DF2 does (1.80 μB an atom against 1.67), and can stand apart on it: counted from CH₄ and H₂, it puts a C atom 0.67 eV higher, against at most 0.13 on the pure metals without spin.", "method": "Plane-wave PAW DFT. rev-vdW-DF2 made the structures and vibrations, from starts that learned potentials proposed, and r²SCAN+rVV10, optB88-vdW and RPBE are single points on those structures. optB88-vdW is close kin to rev-vdW-DF2, so their agreement shows little, and RPBE has no dispersion, so it binds large fragments too weakly. A star marks what is adsorbed. Each fragment is alone in its cell on a clean face, where a film that grows is crowded and rough. Energies are electronic, with no zero-point energy unless they say so. The slab is Co64, with its lowest 32 atoms held, in a cell of 0.85 nm² by 22.5 Å, with a dipole correction. Its k-mesh is 2×2 shifted for structures and 3×3 shifted for energies, which are extrapolated from a Gaussian smearing of 0.2 eV. Each energy had a search for lower electronic states. rev-vdW-DF2's also tested for a magnet, and the other methods have spin only where it found one. Free molecules and solids were relaxed in rev-vdW-DF2 too, in cells and meshes of their own, and each method has one cutoff for them and the slab. Atoms count as bonded within 1.22 times the sum of their covalent radii plus 0.1 Å, and hollows of different stacking aren't told apart. Wavenumbers are with the slab held still, so by the reduced mass the stretch of a bond to one of its atoms is too low, by up to about half where that atom is much the lighter.", "search": "The learned potential PET-MAD relaxed 112 starts, which were made by docking it at random sites. It then tried 96 changes to the lowest. Another learned potential relaxed 144 more starts. DFT relaxed 5 of the proposed structures.", "known_errors": ["Against 9 binding energies of H, O and small molecules on Ru, Rh and Ir, derived from measurements, the mean absolute error was 0.33 eV (29% of the mean size) in rev-vdW-DF2, 0.49 (43%) in r²SCAN+rVV10, 0.33 (29%) in optB88-vdW and 0.29 (25%) in RPBE. In rev-vdW-DF2, all of them were too strong. RPBE's error is mostly that of NH₃ and two alkanes, which it binds too weakly or not at all. In rev-vdW-DF2, 7 differences between them of over 0.2 eV (0.61 on average) were 25% off, and 100% had the right sign. So rev-vdW-DF2 missed our pass mark (0.2 eV and 25%, with differences under 50% off and 85% right in sign). Trends between faces are barely tested. No measured case had a halogen, a precursor or a large ligand, or was on Mo or a compound.", "A random 75 early fragments were searched again, about three times as hard and from another seed. In rev-vdW-DF2 that found a state over 0.1 eV lower (3% of a mean formation energy) in 6 of them, by at most 0.8 eV. The larger ones among them had had about 50 to 65 starts on PET-MAD, where later ones have 112."], "first_starts_that_became_something_else_on_PET-MAD": {"CH2CCHC(CH2)O* + O*": 3, "cyclo[C(O)CH2CH2C(O)CH]*": 2, "cyclo[C(O)CH(C(CH2)(O))CH2]*": 1, "cyclo[C(CH2)CHC(O)CH2O]*": 1, "others": 1}, "formation_energy_eV": {"reaction": "5 CH4(g) + 2 H2O(g) → CH2C(O)CHC(CH2)O* + 9.5 H2(g)", "rev-vdW-DF2": 4.86, "r²SCAN+rVV10": 5.3, "optB88-vdW": 4.9, "RPBE": 7.82, "range": "2.96 eV, 52% of their mean size (0.44 eV without RPBE)", "signs": "agree"}, "in_rev-vdW-DF2": {"bonded": "C to 2 Co (×2); C to 1 Co (×2); O to 2 Co (×2)", "bonds_to_the_slab_Å": {"C1–Co(s)": [2.18, 2.19], "C4–Co(s)": [2.0], "O5–Co(s)": [2.02, 2.13], "C8–Co(s)": [2.0], "C9–Co(s)": [2.17, 2.2], "O12–Co(s)": [2.02, 2.13]}, "own_bonds_Å": {"C1–C4": 1.46, "C4–O5": 1.35, "C4–C6": 1.44, "C6–C8": 1.44, "C8–C9": 1.46, "C8–O12": 1.35}, "bader_charge_e": -1.53, "bader_charges_e": {"C1": -0.27, "C4": 0.52, "O5": -1.06, "C6": -0.11, "C8": 0.52, "C9": -0.27, "O12": -1.06}, "work_function_eV": {"clean": 5.21, "with_it": 4.51}, "d_band_centre_of_the_bonded_atoms_when_clean_eV": -1.39, "moment_of_the_cell_μB": {"clean": 106.89, "with_it": 106.03}, "largest_move_of_a_slab_atom_Å": 0.23, "wavenumbers_cm-1": "131 133 151 246 258 283 296 302 332 396 402 503 593 611 636 673 681 798 853 893 924 939 972 1007 1117 1213 1276 1281 1337 1354 1420 2792 2797 2975 2978 3041", "poses_and_their_eV_above_it_on_the_structures_mesh": [["C to 2 Co (×2); C to 1 Co (×2); O to 2 Co (×2)", 0.0], ["C to 2 Co (×2); C to 1 Co (×3); O to 1 Co; O to 2 Co", 0.17], ["C to 1 Co (×5); O to 1 Co; O to 2 Co", 0.23], ["C to 1 Co (×3); O to 1 Co (×2)", 0.28]], "structure_Å": "C1 0.00 0.00 1.80; H2 -0.93 0.56 2.06; H3 0.88 0.44 2.29; C4 -0.14 -1.45 1.92; O5 -1.35 -2.01 1.73; C6 1.05 -2.25 2.05; H7 1.94 -1.73 2.41; C8 1.15 -3.68 1.93; C9 2.47 -4.28 1.81; H10 3.29 -3.73 2.30; H11 2.49 -5.36 2.06; O12 0.06 -4.45 1.73; Co(s) -0.92 0.92 0.03; Co(s) 0.39 -1.18 0.01; Co(s) -1.03 -3.45 0.19; Co(s) -2.22 -1.28 0.06; Co(s) 1.65 -3.36 0.02; Co(s) 2.81 -5.54 0.03; Co(s) 0.26 -5.56 0.06"}, "run_times": ["a search for a fragment's poses with the learned potential PET-MAD (76 atoms): 588 s on 16 vCPUs (AMD EPYC).", "relaxations with a learned potential, and not DFT (76 atoms): 31 s on one shared H100.", "rev-vdW-DF2 relaxation of a slab, 6 runs (64 to 76 atoms): 82 to 355 s each on 16 vCPUs (AMD EPYC, Intel Xeon).", "rev-vdW-DF2 single point on a slab, with a search for lower electronic states, 3 runs (64 to 76 atoms): 138 to 294 s each on 16 vCPUs (Intel Xeon).", "r²SCAN+rVV10 single point on a slab, with a search for lower electronic states, 2 runs (64 to 76 atoms): 241 to 415 s each on 16 vCPUs (AMD EPYC).", "optB88-vdW single point on a slab, with a search for lower electronic states, 2 runs (64 to 76 atoms): 260 to 277 s each on 16 vCPUs (Intel Xeon).", "RPBE single point on a slab, with a search for lower electronic states, 2 runs (64 to 76 atoms): 123 to 124 s each on 16 vCPUs (AMD EPYC).", "rev-vdW-DF2 force constants of an adsorbate by finite differences in the DFT code, 2 runs (76 atoms): 788 to 829 s each on 16 vCPUs (AMD EPYC)."]}